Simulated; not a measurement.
{"series": "Single impacts of Ar at 75 eV on amorphous SiO₂, along the normal, aimed at point 1 of an evenly scattered sequence", "what_changes": "the surface's ending or coverage, and with it the atoms at the aim", "about": "These values are gathered from the members' own records, and the series may have further members that aren't given here. A pair of members is compared in the methods that have both. The methods disagree on it if two put it in opposite orders, each by more than any stated margin, and it's otherwise too close to tell if one is within that margin. Signs are counted likewise. A percentage is null where the mean size is within the margin. Agreement between methods doesn't show that they're right.", "quantities": [{"quantity": "the share of its energy that the projectile takes away, in %", "methods_and_checks": ["Each value is from one trajectory of a neutral atom into a slab at rest, by Born–Oppenheimer dynamics in VASP in the functional that is named. It hasn't been checked against measurements. The periodic cells are small, which can change what leaves and the damage. Such cells were tested against much larger ones with Ar, on a learned potential. Where either cell lost an atom off its top, both lost as many in about 70%. The counts of broken bonds differed by 28% of their mean. Bonds are judged by distance."], "members": [{"member": "a rearranged form of amorphous SiO₂ with F", "note": "In r²SCAN: The Ar hasn't left by the end, when it's 1.6 Å beneath the host's top, with 0.2 eV of kinetic energy. Knocked out through the back: O. The impact reaches the slab's back, so the slab wasn't relaxed. Its own record lists a doubt.", "r²SCAN": 0.0}, {"member": "amorphous SiO₂ with 1.4 free OH per nm²", "note": "In r²SCAN: The Ar is reflected, and keeps 4.05 eV (5.4% of its energy). Knocked out through the back: O. The impact reaches the slab's back, so the slab wasn't relaxed. Its own record lists a doubt.", "r²SCAN": 5.4}]}, {"quantity": "the projectile's greatest depth beneath the top layer of Si atoms, in Å", "methods_and_checks": ["Each value is from one trajectory of a neutral atom into a slab at rest, by Born–Oppenheimer dynamics in VASP in the functional that is named. It hasn't been checked against measurements. That layer's height is the one above which the slab at rest has about one such atom per 30 Å²."], "members": [{"member": "a rearranged form of amorphous SiO₂ with F", "note": "Its highest Si, which is bonded to 3 O and 1 F, lies 1.1 Å above that layer, and its highest atom of any kind 2.3 Å. Its own record lists a doubt.", "r²SCAN": 0.63}, {"member": "amorphous SiO₂ with 1.4 free OH per nm²", "note": "Its highest Si, which is bonded to 4 O, lies 0.7 Å above that layer, and its highest atom of any kind 1.8 Å. Its own record lists a doubt.", "r²SCAN": 3.51}]}, {"quantity": "the greatest kinetic energy of any of the slab's atoms, in eV", "methods_and_checks": ["Each value is from one trajectory of a neutral atom into a slab at rest, by Born–Oppenheimer dynamics in VASP in the functional that is named. It hasn't been checked against measurements."], "members": [{"member": "a rearranged form of amorphous SiO₂ with F", "note": "Its own record lists a doubt.", "r²SCAN": 38.86}, {"member": "amorphous SiO₂ with 1.4 free OH per nm²", "note": "Its own record lists a doubt.", "r²SCAN": 35.1}]}, {"quantity": "the potential energy at the step with the greatest force on the projectile, in eV", "methods_and_checks": ["Single points in VASP on structures from one r²SCAN trajectory for each member, counted from the slab at rest and the projectile far away. All the methods share those structures, and what an impact leaves is partly chance, so their agreement doesn't make a jump between members a trend. No such energy has been checked against a measurement."], "members": [{"member": "a rearranged form of amorphous SiO₂ with F", "note": "Its own record lists a doubt.", "r²SCAN": 22.34, "r²SCAN+rVV10": 22.18, "PBEsol": 21.32, "RPBE": 22.62}, {"member": "amorphous SiO₂ with 1.4 free OH per nm²", "note": "Its own record lists a doubt.", "r²SCAN": 23.92, "r²SCAN+rVV10": 23.79, "PBEsol": 22.67, "RPBE": 24.14, "HSE06": 23.79}], "agreement": {"margin": 0.2, "all methods": {"on_each_member's_sign": {"agree": 2, "disagree": 0}, "on_each_pair's_order": {"agree": 1, "disagree": 0}}, "r²SCAN+rVV10 against r²SCAN": {"on_each_member's_sign": {"agree": 2, "disagree": 0}, "on_each_pair's_order": {"agree": 1, "disagree": 0}, "mean_difference": -0.145, "mean_absolute_difference_as_percent_of_the_mean_size": 0.6, "mean_absolute_difference_in_changes_between_members_as_percent_of_their_mean_size": 1.9}, "PBEsol against r²SCAN": {"on_each_member's_sign": {"agree": 2, "disagree": 0}, "on_each_pair's_order": {"agree": 1, "disagree": 0}, "mean_difference": -1.13, "mean_absolute_difference_as_percent_of_the_mean_size": 4.9, "mean_absolute_difference_in_changes_between_members_as_percent_of_their_mean_size": 14.6}, "RPBE against r²SCAN": {"on_each_member's_sign": {"agree": 2, "disagree": 0}, "on_each_pair's_order": {"agree": 1, "disagree": 0}, "mean_difference": 0.25, "mean_absolute_difference_as_percent_of_the_mean_size": 1.1, "mean_absolute_difference_in_changes_between_members_as_percent_of_their_mean_size": 3.8}}}]}